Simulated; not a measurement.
{"formula": "Co4PtIn5", "space_group": "P4/mmm", "property": "Bader charges", "method": {"name": "r²SCAN, with Bader's analysis of the density", "program": "our DFT code", "known_error": "In our tests on over 100 crystals, our DFT code's and VASP's mean charges of an element differed by 0.01 e in the median, and by about 0.3 e at most, in perchlorates, where our DFT code's match a calculation with all the electrons."}, "notes": ["Sites are numbered by element in the order of the structure's list, and are given only where an element's atoms differ by 0.05 e or more.", "A Bader charge is not an oxidation state: in a salt it's usually smaller, and in an alloy it also counts how the atoms share the space.", "Our own script averages the atoms' charges, and gives any maximum of the density on a bond between two like atoms of a non-metal or metalloid to those atoms.", "Electrons between the atoms, as in an electride, count as an atom's unless the density has a maximum there.", "The values leave out spin–orbit coupling.", "The remaining notes are on the crystal's structure and ground state.", "r²SCAN puts the magnetic metals Cr, Fe and Co too low in energy beside many of their compounds, so one that has been made can seem unstable, most of all where that element is among its competing phases.", "r²SCAN can give a metal moments that are too large, or that the real one lacks, and can choose the wrong order."], "caution": "The crystal's structure or ground state is in some doubt; see the notes after the results.", "values": {"mean_charges_e": {"Co": -0.27, "Pt": -0.93, "In": 0.4}, "charges_of_unlike_sites_e": {"In1": 0.26, "In2": 0.58, "In3": 0.3}, "mean_basin_volumes_Å3": {"Co": 14.1, "Pt": 20.3, "In": 16.2}}, "structure": {"cell": {"a": 3.157, "c": 15.84}, "sites": [["Co", "2g", 0, 0, 0.2056], ["Co", "2g", 0, 0, 0.4029], ["Pt", "1a", 0, 0, 0], ["In", "1d", 0.5, 0.5, 0.5], ["In", "2h", 0.5, 0.5, 0.1095], ["In", "2h", 0.5, 0.5, 0.3045]], "relaxed_in": "r²SCAN", "starting_structure": "a guess, made by putting other elements into a known structure and scaling its cell"}, "ground_state": {"method": "r²SCAN", "program": "our DFT code", "energy_above_hull_meV_per_atom": 237, "magnetic_order": "antiferromagnetic"}, "notes_on_the_results": {"notes": ["The remaining notes are on the crystal's structure and ground state.", "In its magnetic order, a distortion strains the crystal by up to 1.8%, which is averaged out in the structure that is given."]}, "run_times": {"this_property": ["Our DFT code, r²SCAN single point with Bader charges (20 atoms, 288 k-points, spin-polarised): 97 s on 16 vCPUs (Intel Xeon)."]}}